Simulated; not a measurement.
{"step": "SiH3CH3* → SiH2CH3* + H*", "covered_by": "CH3*, 8 in the cell, or 8.2 a nm²", "face": "CsCl-type RuSi(110)", "about": "Part of a network of reactions for the thermal atomic layer deposition of RuSi on itself. The slab was cut from the crystal at rev-vdW-DF2's lattice (a = 2.931 Å), and is 6.3 Å thick, with its lowest 50% of atoms held and Ru and Si outermost. In rev-vdW-DF2 it had the lowest surface energy of 8 endings of 5 low-index faces that aren't polar, each in its smallest cell, at chemical potentials midway between those of the film's equilibria with its two neighbouring solids. In rev-vdW-DF2's tests of this slab with Cl, CO and an adatom, a finer k-mesh than the energies' moved an energy of adsorption by up to 0.03 eV (1.5%), a wider cell (where the site was the same) by 0.02 eV (1.1%), and more held layers by 0.04 eV (2.2%), where the percentages are of those energies' mean size. The film is taken to be this form of the crystal, though it may grow in another, or be amorphous.", "method": "Plane-wave PAW DFT in our DFT code. rev-vdW-DF2 made the structures and vibrations, from starts that learned potentials proposed, and r²SCAN+rVV10, optB88-vdW and RPBE are single points on those structures. optB88-vdW is close kin to rev-vdW-DF2, so their agreement shows little. RPBE has no dispersion, so it binds large fragments too weakly, to the slab and to each other. A star marks what is adsorbed. Energies are electronic, with no zero-point energy unless they say so. PET-MAD ran with D3 dispersion. The slab is Ru32Si32, with its lowest 32 atoms held, in a cell of 0.97 nm² by 22.5 Å, with a dipole correction. Its k-mesh is 2×2 shifted for structures and 3×3 for energies, which are extrapolated from a Gaussian smearing of 0.2 eV. Each energy had a search for lower electronic states. rev-vdW-DF2's also tested for a magnet, and the other methods have spin only where it found one. In a bond or a structure the slab's atoms are marked (s) and the layer's (l), and z is from the slab's highest atom under the layer alone. Atoms count as bonded within 1.22 times the sum of their covalent radii plus 0.1 Å, and hollows of different stacking aren't told apart. Wavenumbers are with the slab held still, so by the reduced mass the stretch of a bond to one of its atoms is too low, by up to about half where that atom is much the lighter. The layer is held still too, so the stretch of a heavy atom's bond to one of its light atoms can be several times too low. The layer's copies are spectators, and whatever the equation names is added to them. Every structure has that same count, which stay whole on the slab but are arranged anew, and its energy is taken against the layer alone, as its own search arranged it, which needn't be the lowest way. What is added can squeeze the spectators into the rest of a small cell, which can cost more than on a wide face at this coverage. Only a metal atom that is added, bare or in a complex, may bond to spectators, and not if one of its ligands is their like. Any other bond to one counts as another species, and so as another step. Whether such a layer would form, or last at a process's temperature, isn't tested here. Each reactant and product is at its lowest found, in a cell of its own with the whole layer. But SiH3CH3* was sought by landing the free molecule, so a lower form may lie behind a barrier. A path may pass through such a form, and the values still count from the given one.", "the_layer_alone_in_rev-vdW-DF2": {"copies_by_their_bonds": {"C to 1 Ru": 4, "C to 1 Si": 4}, "it_rebuilds_the_face": "It moves atoms of the slab by up to about 0.8 Å."}, "search": "The learned potential PET-MAD began 18 scans and 40 guesses with the bonds half made, tried tops in 32 further arrangements of the spectators, and refined the lowest. DFT tried 3 of its lowest paths, and a lower one may exist. Moves between sites, of the spectators too, are taken to be faster than the step.", "known_errors": ["Against 15 barriers of small molecules on Ru, Rh, Ir and NiAl, derived from measurements (three are those of functionals that match molecular beams, one of them RPBE), the mean absolute error was 0.41 eV (46% of the mean size) in rev-vdW-DF2, 0.50 (55%) in r²SCAN+rVV10, 0.35 (39%) in optB88-vdW and 0.16 (18%) in RPBE. On average rev-vdW-DF2 put the 7 from the gas 0.56 eV (77%) too low, the 5 splittings on the surface 0.29 eV (31%) too low and the 3 recombinations 0.28 eV (22%) too high. In rev-vdW-DF2, 29 differences between them of over 0.2 eV (0.87 on average) were 58% off, and 86% had the right sign. So rev-vdW-DF2 missed our pass mark (0.2 eV and 25%, with differences under 50% off and 85% right in sign). RPBE met it. Trends between faces are barely tested. No measured case had a halogen, a precursor or a large ligand, or was on Mo or a silicide.", "That check is of clean faces. Among spectators only two values were checked, water's binding among O on Ru and CO's barrier to burning among O on Rh (with 0.44 of a layer, against the measured 0.5), and the mean absolute error was 0.18 eV (20% of the mean size) in rev-vdW-DF2, 0.33 (37%) in r²SCAN+rVV10, 0.18 (21%) in optB88-vdW and 0.27 (30%) in RPBE. These are too few for a pass.", "A lower arrangement may exist. A fragment that is no step's reactant has seldom had such a start.", "Of 161 random states and tops on covered faces, a search twice as long from another seed found one lower by over 0.1 eV for 29 (18%), by 1.12 eV at most, and only a higher one for 25. It found one for 1 of the 2 that had none.", "In 14 random cases with no spin in the narrower cells, VASP's r²SCAN+rVV10 gave the saddles' heights over their two ends within 0.008 eV of this program's on average (1.0% of their mean size), and 0.04 eV at worst."], "outcome": "The top is a saddle that was converged on DFT's forces, with a negative curvature along its mode. DFT relaxations from its two sides gave the structures before and after it. Those could stop at 0.05 eV/Å, so either may be a shelf and no true minimum.", "top_above_the_reactants_eV": {"covered": {"rev-vdW-DF2": 0.32, "r²SCAN+rVV10": 0.33, "optB88-vdW": 0.3, "RPBE": 0.34, "range": "0.04 eV, 12% of their mean size (0.03 eV without RPBE)"}, "clean": {"rev-vdW-DF2": 0.36, "r²SCAN+rVV10": 0.45, "optB88-vdW": 0.36, "RPBE": 0.4}}, "top_above_the_free_molecule_eV": {"covered": {"rev-vdW-DF2": 0.0, "r²SCAN+rVV10": 0.01, "optB88-vdW": 0.0, "RPBE": 1.28, "range": "1.28 eV, 397% of their mean size (0.01 eV without RPBE)", "signs": "too near zero to tell"}, "clean": {"rev-vdW-DF2": -1.29, "r²SCAN+rVV10": -1.41, "optB88-vdW": -1.11, "RPBE": -0.48}}, "top_above_the_products_eV": {"covered": {"rev-vdW-DF2": 0.58, "r²SCAN+rVV10": 0.82, "optB88-vdW": 0.57, "RPBE": 0.4, "range": "0.42 eV, 71% of their mean size (0.25 eV without RPBE)"}, "clean": {"rev-vdW-DF2": 0.34, "r²SCAN+rVV10": 0.38, "optB88-vdW": 0.37, "RPBE": 0.36}}, "reaction_energy_eV": {"covered": {"rev-vdW-DF2": -0.26, "r²SCAN+rVV10": -0.48, "optB88-vdW": -0.27, "RPBE": -0.06, "range": "0.42 eV, 157% of their mean size (0.22 eV without RPBE)", "signs": "agree"}, "clean": {"rev-vdW-DF2": 0.02, "r²SCAN+rVV10": 0.06, "optB88-vdW": -0.01, "RPBE": 0.04}}, "rise_of_the_top_from_the_clean_face_eV": {"rev-vdW-DF2": 1.29, "r²SCAN+rVV10": 1.42, "optB88-vdW": 1.1, "RPBE": 1.76, "range": "0.66 eV, 47% of their mean size (0.32 eV without RPBE)", "signs": "agree"}, "entrance": {"about": "A rough estimate of what it costs to get through the layer. PET-MAD pressed the molecule through the layer onto the slab and lifted it off in several ways, and DFT relaxed only the highest point of the lowest one or two, with the height of its centre held and springs that keep its bonds from stretching far, which can raise it. A point whose layer then moved by over 0.8 Å is passed over, so the easiest way in may be lower. It lay 1.8 Å from the slab. That is no saddle, it includes any rearranging of the layer, and the factor has no entropy. In rev-vdW-DF2 it takes 1.1 eV/Å to hold it there, so it's on a steep slope, and the top lies elsewhere.", "above_the_free_molecule_eV": {"optB88-vdW": 0.26, "RPBE": 1.61, "signs": "agree"}, "°C": [200, 300, 400], "log10_Boltzmann_factor": {"rev-vdW-DF2": [-4.8, -4.0, -3.4], "r²SCAN+rVV10": [-4.8, -3.9, -3.3], "optB88-vdW": [-2.8, -2.3, -2.0], "RPBE": [-17.1, -14.1, -12.0], "range": [14.3, 11.8, 10.0], "range_without_RPBE": [2.0, 1.7, 1.4]}}, "rates": {"about": "By transition-state theory, at kT/h over the highest in free energy of the top and the two sides, with no tunnelling, diffusion or count of equivalent paths. Where two fragments meet, a constant is per site, and is to be multiplied by both coverages. The adsorbate's atoms vibrate harmonically on a rigid slab, with imaginary modes and those under 50 cm⁻¹ raised to that, which understates the entropy of what is loosely bound. They leave out the layer's own vibrations and the entropy of its arrangements.", "°C": [200, 300, 400], "forward": {"rev-vdW-DF2_zero_point_change_to_the_top_eV": -0.06, "rev-vdW-DF2_prefactor_over_the_top_at_300_°C_per_s": "1.0e+13", "log10_rate_constant_per_s": {"rev-vdW-DF2": [10.2, 10.7, 11.1], "r²SCAN+rVV10": [10.0, 10.6, 11.0], "optB88-vdW": [10.3, 10.8, 11.2], "RPBE": [9.9, 10.5, 10.9], "range": [0.4, 0.3, 0.3], "range_without_RPBE": [0.3, 0.2, 0.2]}}, "backward": {"rev-vdW-DF2_zero_point_change_to_the_top_eV": -0.02, "rev-vdW-DF2_prefactor_over_the_top_at_300_°C_per_s": "2.1e+13", "log10_rate_constant_per_s": {"rev-vdW-DF2": [7.4, 8.5, 9.2], "r²SCAN+rVV10": [4.8, 6.3, 7.4], "optB88-vdW": [7.4, 8.5, 9.3], "RPBE": [9.3, 10.0, 10.6], "range": [4.5, 3.7, 3.2], "range_without_RPBE": [2.6, 2.2, 1.9]}}, "from_the_gas": {"about": "Of an ideal gas that is trapped at every collision, and then either leaves or takes this step, on 15 sites a nm². It assumes a free way to where the path begins, which may be a ready hole in the layer, so the real chance may be orders of magnitude lower, as by the entrance's factor.", "collisions_per_site_and_s_at_10_Pa": [12000.0, 11000.0, 10000.0], "log10_chance_per_collision_if_the_way_in_is_free": {"rev-vdW-DF2": [-4.6, -4.5, -4.4], "r²SCAN+rVV10": [-4.7, -4.6, -4.5], "optB88-vdW": [-4.6, -4.5, -4.4], "RPBE": [-18.2, -15.7, -14.0], "range": [13.6, 11.2, 9.6], "range_without_RPBE": [0.1, 0.1, 0.1]}}}, "in_rev-vdW-DF2": {"apart": {"SiH3CH3*": "Si to 2 Ru and 1 Si; H to 1 Ru (×2)", "SiH2CH3*": "Si to 2 Ru and 2 Si; H to 1 Ru (×2)", "H*": "H to 1 Ru"}, "along_the_path": {"before": {"eV_against_the_top_on_the_structures_mesh": -0.27, "parting_Si5–H8_Å": 1.78, "bonded": "Si to 2 Ru; H to 1 Ru (×2)"}, "top": {"eV_against_the_top_on_the_structures_mesh": 0.0, "parting_Si5–H8_Å": 2.29, "bonded": "Si to 2 Ru; H to 1 Ru (×2)"}, "after": {"eV_against_the_top_on_the_structures_mesh": -0.2, "parting_Si5–H8_Å": 3.03, "bonded": "Si to 2 Ru; H to 1 Ru; H to 2 Ru and 1 Si"}}, "at_the_top": {"bonds_to_the_slab_Å": {"Si5–Ru(s)": [2.37, 2.6], "H6–Ru(s)": [1.76], "H8–Ru(s)": [1.66]}, "own_bonds_Å": {"C1–H2": 1.09, "C1–H3": 1.1, "C1–H4": 1.1, "C1–Si5": 1.89, "Si5–H6": 1.66, "Si5–H7": 1.49}, "bader_charge_e": 0.01, "bader_charges_e": {"C1": -0.69, "H2": 0.01, "H3": 0.02, "H4": 0.02, "Si5": 2.03, "H6": -0.5, "H7": -0.66, "H8": -0.22}, "work_function_eV": {"the_layer_alone": 4.51, "with_it": 4.44}, "wavenumbers_cm-1": "437i 108 137 184 211 261 306 505 519 657 677 740 836 916 1223 1335 1397 1402 1505 1834 2136 2937 3003 3057", "to_the_nearest_spectators_Å": ["H6–H(l) 1.89", "H7–H(l) 1.96", "H2–H(l) 1.96"], "structure_Å": "C1 0.00 0.00 2.82; H2 0.68 -0.84 2.67; H3 -0.89 -0.36 3.37; H4 0.51 0.75 3.44; Si5 -0.65 0.81 1.23; H6 0.54 1.93 0.92; H7 -1.69 1.70 1.81; H8 -2.27 -0.61 0.45; Ru(s) -1.22 -0.29 -0.79; Ru(s) 0.28 2.13 -0.81; H(l) 1.73 3.14 1.75; H(l) -1.73 3.64 1.98; H(l) 2.39 -0.68 1.72"}}, "notes": ["In RPBE the reactant lies above the free molecule at this structure, so barriers and rates from that state mean little there."], "doubts": ["Some of these results are doubtful; see the notes after them."], "notes_on_the_results": {"doubts": ["SiH3CH3*, with the layer, moves an atom of the slab by about 0.98 Å, so it doesn't simply lie on the face as that was cut.", "On PET-MAD 20 of 40 starts of SiH3CH3* on the clean face broke up, so it may split as it lands. Its state is only the lowest that stayed whole.", "SiH2CH3*, with the layer, moves an atom of the slab by about 1.0 Å, so it doesn't simply lie on the face as that was cut.", "H*, with the layer, moves an atom of the slab by about 0.83 Å, so it doesn't simply lie on the face as that was cut.", "The top, with the layer, moves an atom of the slab by about 1.11 Å, so it doesn't simply lie on the face as that was cut."]}, "run_times": ["a search for a fragment's layers with the learned potential PET-MAD (120 atoms): 3,605 s on 16 vCPUs (AMD EPYC).", "anneals by molecular dynamics, and relaxations with a learned potential, and not DFT (96 atoms): 115 s on one shared H100.", "relaxations with a learned potential, and not DFT (96 atoms): 2 s on one shared H100.", "rev-vdW-DF2 relaxation of a slab in our DFT code, 5 runs (96 atoms): 44 to 109 s each on 16 vCPUs (AMD EPYC).", "rev-vdW-DF2 single point on a slab in our DFT code, with a search for lower electronic states, 3 runs (96 to 104 atoms): 24 to 607 s each on 16 vCPUs (AMD EPYC, Intel Xeon).", "a search for a fragment's poses with the learned potential PET-MAD (72 atoms): 350 s on 16 vCPUs (AMD EPYC).", "a search for a step's saddles with the learned potential PET-MAD, 2 runs (72 to 104 atoms): 645 to 666 s each on 16 vCPUs (AMD EPYC, Intel Xeon).", "a search for a fragment's poses among spectators with the learned potential PET-MAD (104 atoms): 1,310 s on 16 vCPUs (Intel Xeon).", "rev-vdW-DF2 search for a saddle and its ends in our DFT code, with the learned potential PET-MAD choosing the steps (104 atoms): 1,151 s on 16 vCPUs (Intel Xeon).", "r²SCAN+rVV10 single point on a slab in our DFT code, with a search for lower electronic states, 2 runs (96 to 104 atoms): 106 to 189 s each on 16 vCPUs (AMD EPYC, Intel Xeon).", "optB88-vdW single point on a slab in our DFT code, with a search for lower electronic states, 2 runs (96 to 104 atoms): 33 to 43 s each on 16 vCPUs (AMD EPYC).", "RPBE single point on a slab in our DFT code, with a search for lower electronic states, 2 runs (96 to 104 atoms): 34 to 42 s each on 16 vCPUs (AMD EPYC).", "rev-vdW-DF2 force constants of an adsorbate by finite differences in our DFT code, 2 runs (104 atoms): 179 to 801 s each on 16 vCPUs (AMD EPYC, Intel Xeon)."]}